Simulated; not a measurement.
{"formula": "TiNiAl", "space_group": "Amm2", "property": "orbital make-up of the electronic states", "method": {"name": "r²SCAN, with Löwdin's projections of the states", "program": "our DFT code", "known_error": "In our tests on 61 crystals, our DFT code and VASP agreed within 0.05 eV on a centre and 1 point on a share nine times in ten, but another choice of orbitals often changes a share by 10 to 60% of itself, and typically moves a centre by 0.1 eV, or by 0.3 for an early metal's d and 0.7 for a metal's p."}, "notes": ["Our DFT code projects the states on free atoms' orbitals, made orthogonal by Löwdin's method, and our own script averages over energy, so counts and shares are approximate.", "A shell's centre is the mean energy of the middle 80% of its filled states, over all its element's atoms, and its marks are the means around their 10% and 90% points. Its count includes its share of the bonds, so a formally empty shell has one too.", "Energies are from the Fermi level, and states are counted down to −12 eV, or −17 for Ti 3d and Al 3p. A shell may have gaps between its marks, so its centre is a mean and needn't be a level. Weight in a distant band can pull a mark far out, and the centre too.", "Densities of states are of both spins, and are converged to about 5%, except beside narrow peaks and in dips. Those at the Fermi level are averaged over about 0.1 eV, so beside a steep edge they take in its tail.", "The rest of the states lies in shells that aren't named, such as most elements' outer s, or in no orbital, as between the atoms. Most metals' empty p shells aren't projected on, so their neighbours' counts and shares take in part of that weight.", "The remaining notes are on the crystal's structure and ground state.", "r²SCAN can give a metal moments that are too large, or that the real one lacks, and can choose the wrong order."], "caution": "The crystal's structure or ground state is in some doubt; see the notes after the results.", "values": {"filled_shells": {"Ti 3d": {"electrons_per_atom": 2.9, "centre_eV": -1.57, "lower_mark_eV": -4.1, "upper_mark_eV": -0.2}, "Ni 3d": {"electrons_per_atom": 8.8, "centre_eV": -2.33, "lower_mark_eV": -3.7, "upper_mark_eV": -1.0}, "Al 3p": {"electrons_per_atom": 2.6, "centre_eV": -3.41, "lower_mark_eV": -7.0, "upper_mark_eV": -0.8}}, "states_at_the_fermi_level_per_eV_per_atom": 0.65, "mean_states_per_eV_per_atom_in_ranges_from_the_fermi_level": {"−1.5 to 0 eV": 0.97, "−0.3 to 0 eV": 0.72, "0 to 0.3 eV": 0.65, "0 to 1.5 eV": 0.72}, "shares_at_the_fermi_level_percent": {"Ti 3d": 55, "Ni 3d": 25, "Al 3p": 12, "the rest": 8}, "states_at_the_fermi_level_per_eV_per_atom_of_its_element": {"Ti 3d": 1.08, "Ni 3d": 0.48, "Al 3p": 0.23}}, "structure": {"cell": {"a": 7.911, "b": 4.99, "c": 8.411}, "sites": [["Ti", "4c", 0.1723, 0, 0], ["Ti", "4c", 0.2931, 0, 0.3297], ["Ni", "2a", 0, 0, 0.4948], ["Ni", "2b", 0.5, 0, 0.8248], ["Ni", "4d", 0, 0.2395, 0.2511], ["Al", "4c", 0.2375, 0, 0.6728], ["Al", "4e", 0.5, 0.2438, 0.0689]], "relaxed_in": "r²SCAN", "starting_structure": "a calculated one from the Materials Project"}, "ground_state": {"method": "r²SCAN", "program": "our DFT code", "energy_above_hull_meV_per_atom": 52, "magnetic_order": "ferromagnetic", "kind_of_order_is_decided_in_this_method": false}, "notes_on_the_results": {"notes": ["Within 1.5 eV of the Fermi level the density of states, per eV and atom and averaged over about 0.1 eV, is highest (1.46) at −1.35 eV. Within 1.5 eV of the Fermi level it is lowest (0.51) at +1.15 eV.", "The remaining notes are on the crystal's structure and ground state.", "The crystal lies 52 meV per atom above another structure of this formula, one built by analogy with a form of TiNiGa, in space group P-62m.", "The magnetic order is undecided, since the lowest states are too close to rank with confidence."]}, "run_times": {"this_property": ["Our DFT code, r²SCAN single point with density of states (12 atoms, 320 k-points, 2,025-point k-mesh for the density of states, spin-polarised): 3.1 min on 16 vCPUs (Intel Xeon)."]}}